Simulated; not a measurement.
{"formula": "Rb2Al2O(PO4)2", "space_group": "P-1", "property": "spin–orbit splittings at the band edges", "method": {"name": "r²SCAN with spin–orbit coupling", "program": "dft", "known_error": "In our tests on 11 semiconductors with no atom heavier than tellurium, r²SCAN's split-off energies were typically 5% under the measured ones (in Carrier and Wei, arXiv:cond-mat/0403409), while its gaps are usually too narrow, and its spin splittings have had only one test against measurement (Sakano et al., arXiv:1205.3005)."}, "notes": ["The bands, and so the gap, were made self-consistent with spin–orbit coupling, with no atom moved.", "The crystal has an inversion, which with time reversal keeps every level twofold, so no band's spins are split.", "Coordinates of k are in the reciprocal axes of the conventional cell.", "The remaining notes are on the crystal's structure and ground state.", "The gap in r²SCAN is typically 20 to 30% too narrow, by our tests."], "values": {"r²SCAN_gap_without_the_coupling_eV": 5.64, "r²SCAN_gap_with_the_coupling_eV": 5.65, "valence_top_at": "zone-boundary point k = (−0.5, 0.5, 0.5)", "conduction_bottom_at": "Γ", "valence_spin_splitting_meV": 0, "valence_spin_splitting_coefficient_α_eV_Å": 0, "conduction_spin_splitting_meV": 0, "conduction_spin_splitting_coefficient_α_eV_Å": 0}, "structure": {"cell": {"a": 4.858, "b": 7.076, "c": 7.688, "alpha": 97.11, "beta": 107.3, "gamma": 108.62}, "sites": [["Rb", "2i", 0.2138, 0.8061, 0.6511], ["Al", "2i", 0.1642, 0.2383, 0.9721], ["P", "2i", 0.3832, 0.6564, 0.2369], ["O", "1a", 0, 0, 0], ["O", "2i", 0.0701, 0.6866, 0.2063], ["O", "2i", 0.3027, 0.4208, 0.1882], ["O", "2i", 0.3947, 0.2393, 0.5675], ["O", "2i", 0.5058, 0.7464, 0.087]], "relaxed_in": "r²SCAN", "starting_structure": "a calculated one from the Open Quantum Materials Database"}, "ground_state": {"method": "r²SCAN", "program": "dft", "energy_above_hull_meV_per_atom": 11, "magnetic_order": "none"}, "notes_on_the_results": {"notes": ["Without the coupling, neither edge is a threefold level that lies clear of the other bands, so no split-off energy is given."]}, "run_times": {"this_property": ["r²SCAN+SOC single point with band energies (15 atoms, 48 k-points, with a search for the band edges over many further k-points): 20 s on 16 vCPUs (Intel Xeon)."]}}